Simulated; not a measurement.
{"formula": "GaTe", "space_group": "R3m", "property": "orbital make-up of the electronic states", "method": {"name": "r²SCAN+rVV10, with Löwdin's projections of the states", "program": "our DFT code", "known_error": "In our tests on 61 crystals, our DFT code and VASP agreed within 0.05 eV on a centre and 1 point on a share nine times in ten, but another choice of orbitals often changes a share by 10 to 60% of itself, and typically moves a centre by 0.1 eV, or by 0.3 for an early metal's d and 0.7 for a metal's p."}, "notes": ["Our DFT code projects the states on free atoms' orbitals, made orthogonal by Löwdin's method, and our own script averages over energy, so counts and shares are approximate.", "A shell's centre is the mean energy of the middle 80% of its filled states, over all its element's atoms, and its marks are the means around their 10% and 90% points. Its count includes its share of the bonds, so a formally empty shell has one too.", "Energies are from the valence-band top, and states are counted down to −17 eV. A shell may have gaps between its marks, so its centre is a mean and needn't be a level. Weight in a distant band can pull a mark far out, and the centre too.", "The shares of the highest filled and the lowest empty state are means over any states that are degenerate with them. Those within 0.3 eV can differ, since a flatter band nearby can outweigh that state.", "The rest of the states lies in shells that aren't named, such as most elements' outer s, or in no orbital, as between the atoms.", "These states are calculated without spin–orbit coupling, which would split Te 5p.", "The remaining notes are on the crystal's structure and ground state.", "Without spin–orbit coupling, a narrow gap in r²SCAN+rVV10 of a compound of Sb, Te, Hg or Tl can be too wide as well as too narrow."], "values": {"filled_shells": {"Ga 4s": {"electrons_per_atom": 1.2, "centre_eV": -7.11, "lower_mark_eV": -11.7, "upper_mark_eV": -3.6}, "Ga 4p": {"electrons_per_atom": 1.9, "centre_eV": null, "lower_mark_eV": null, "upper_mark_eV": -1.8}, "Te 5s": {"electrons_per_atom": 1.7, "centre_eV": -11.59, "lower_mark_eV": -12.8, "upper_mark_eV": -6.7}, "Te 5p": {"electrons_per_atom": 4.2, "centre_eV": -3.15, "lower_mark_eV": -6.3, "upper_mark_eV": -1.6}}, "shares_within_0.3_eV_of_the_valence_band_top_percent": {"Te 5p": 71, "Ga 4p": 19, "Ga 4s": 5, "Te 5s": 2, "the rest": 2}, "shares_within_0.3_eV_of_the_conduction_band_bottom_percent": {"Ga 4s": 41, "Te 5p": 37, "Ga 4p": 10, "Te 5s": 4, "the rest": 8}, "shares_of_the_highest_filled_state_percent": {"Te 5p": 75, "Ga 4p": 17, "Ga 4s": 5, "Te 5s": 1, "the rest": 2}, "shares_of_the_lowest_empty_state_percent": {"Ga 4s": 42, "Te 5p": 36, "Ga 4p": 9, "Te 5s": 5, "the rest": 8}}, "structure": {"cell": {"a": 4.071, "c": 25.381}, "sites": [["Ga", "3a", 0, 0, 0], ["Ga", "3a", 0, 0, 0.0956], ["Te", "3a", 0, 0, 0.2839], ["Te", "3a", 0, 0, 0.4785]], "relaxed_in": "r²SCAN+rVV10", "starting_structure": "a calculated one from the Alexandria database"}, "ground_state": {"method": "r²SCAN+rVV10", "program": "our DFT code", "energy_above_hull_meV_per_atom": 0, "magnetic_order": "none"}, "notes_on_the_results": {"notes": ["Part of Ga 4p lies far down, among the s bands, which pull its lower mark down to −11.9 eV, and can pull its centre too, which comes out at −4.56 eV, so neither is given as a value."]}, "run_times": {"this_property": ["Our DFT code, r²SCAN+rVV10 single point with density of states (4 atoms, 9×9×9 k-mesh, 16×16×16 k-mesh for the density of states): 19 s on 16 vCPUs (AMD EPYC)."]}}